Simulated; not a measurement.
{"molecule": "La(NCO)3", "what": "The cross section and rate for the ionisation of tris(isocyanato)lanthanum by electrons, with its polarisability, in the gas", "formula": "C3LaN3O3", "ligands": {"NCO": "isocyanato"}, "about": "Each species is calculated as one molecule in vacuum, in its lowest form found. Molecules are chosen to fill series, and some have never been made.", "series": ["The ions of M(NCO)3, in the gas", "The ions of LaX3, in the gas", "The ions of LaCl₃₋ₙ(NCO)ₙ, in the gas"], "method": {"structure": "The lowest form found of the neutral, a singlet, from starts that the learned potential OrbMol-v2 proposed. It was relaxed in ωB97X-D3(BJ), in PySCF.", "cross_section": "The binary-encounter-Bethe (BEB) model of Kim and Rudd (Phys. Rev. A 50, 3954), a formula with no fitted constant, on the binding and kinetic energies of Hartree–Fock orbitals from PySCF 2.15.1. Those are in def2-TZVP. The level with the largest share (58%) of the orbital that ωB97X-D3(BJ)'s ion lacks is moved to ωB97M-V's vertical ionisation energy, as is any that lies above that, and the others keep Hartree–Fock's energies, which are often too deep. The rates depend strongly on those levels, so they're rougher than the peak. It's the total over all the ions that a collision gives, but leaves out excitation followed by autoionisation. Orbitals of like energies are listed together. Atoms beyond Ne have that basis uncontracted, and SBKJC core potentials, after Huo and Kim (Chem. Phys. Lett. 319, 576). Ionisation from those cores is left out.", "on_G₀W₀'s_levels": "The same sum, on ωB97X-D3(BJ)'s orbitals in that basis, with their binding energies from PySCF's G₀W₀ (density-fitted, by analytic continuation), and with no level moved. Each estimates a band of the photoelectron spectrum, without spin–orbit coupling, though beyond about 20 eV a real band often breaks up into satellites. Levels that DFT puts deeper than 40 eV only keep DFT's energies, and are marked so. A level's make-up is Löwdin's, in the free atoms' orbitals.", "dipole_and_polarisability": "ωB97M-V without its VV10 term, in PySCF, with all electrons in x2c-TZVPPall and diffuse functions. The polarisability is the electronic part alone, from the dipole in small static fields."}, "checks_against_measurements": ["On 1 measured peak cross section of a transition metal's compound, BEB on Hartree–Fock's levels is off by 0.30 Å² (2.0%), but that is too few to judge. BEB on G₀W₀'s levels is off by 9.7%.", "The rates, and the cross sections away from the peak, aren't checked.", "On 23 measured first photoelectron bands of transition metals' compounds (mostly closed shells), G₀W₀ is off by a mean of 0.25 eV (2.6%) and at most 0.7 eV, which passes the limit of 5% that was set beforehand. Their deeper levels aren't checked.", "On 16 measured polarisabilities (of hydrides, halides, three metallocenes and OsO4), ωB97M-V is off by a mean of 0.31 Å³ (3.6%), which passes the limit of 6% that was set beforehand, as do its trends. It had no case like this one, so this counts as unchecked."], "vertical_ionisation_energy_eV": {"ωB97M-V": 10.61, "PBE0-D3(BJ)": 9.92, "r²SCAN-D4": 9.45, "B2GP-PLYP-D3(BJ)": 10.72, "CCSD(T)": 10.63}, "Hartree–Fock_orbitals_[binding_eV,kinetic_eV,electrons]": [[11.6, 48.6, 4, "moved to the ionisation energy"], [11.8, 47.7, 8], [16.7, 53.2, 4], [17.1, 46.6, 12], [17.7, 53.1, 2], [19.7, 70.1, 6], [29.4, 29.1, 4], [29.5, 24.8, 2], [33.3, 56.4, 6], [39.3, 74.8, 6], [50.2, 17.1, 2], [309.6, 435.9, 6], [423.3, 601.9, 6], [560.3, 794.4, 6]], "BEB_cross_section_Å²": {"12 eV": 0.298, "15 eV": 1.69, "20 eV": 4.39, "30 eV": 9.4, "50 eV": 14.5, "70 eV": 16.2, "100 eV": 16.6, "200 eV": 14.1, "500 eV": 8.68, "1000 eV": 5.37}, "its_peak": {"eV": 91, "Å²": 16.6}, "BEB_rate_coefficient_for_Maxwellian_electrons_m³_per_s": {"kT = 2 eV": {"value": 2.4e-16, "with_the_methods'_highest_and_lowest_ionisation_energies": [2.3e-16, 3.8e-16]}, "kT = 3 eV": {"value": 2.2e-15, "with_the_methods'_highest_and_lowest_ionisation_energies": [2.2e-15, 2.9e-15]}, "kT = 5 eV": {"value": 1.6e-14, "with_the_methods'_highest_and_lowest_ionisation_energies": [1.6e-14, 1.9e-14]}, "kT = 10 eV": {"value": 9.4e-14, "with_the_methods'_highest_and_lowest_ionisation_energies": [9.4e-14, 1e-13]}}, "on_G₀W₀'s_levels": {"G₀W₀_levels_[binding_eV,kinetic_eV,electrons,make-up]": [[10.8, 51.8, 8, "58% N 2p, 37% O 2p"], [11.0, 50.1, 4, "54% N 2p, 37% O 2p"], [14.7, 54.4, 4, "47% N 2p"], [15.4, 46.1, 12, "41% O 2p, 36% C 2p"], [15.5, 52.8, 2, "44% N 2p, 21% O 2p"], [17.2, 71.0, 6, "58% O 2p, 21% O 2s"], [26.7, 39.3, 4, "58% La 5p"], [27.3, 28.7, 2, "88% La 5p"], [28.0, 56.9, 2, "40% N 2s, 24% C 2p"], [28.4, 46.3, 4, "36% N 2s, 32% La 5p"], [33.4, 76.0, 6, "56% O 2s"], [45.4, 17.3, 2, "96% La 5s", "DFT's"], [282.8, 435.2, 6, "99% C 1s", "DFT's"], [391.9, 601.3, 6, "100% N 1s", "DFT's"], [523.8, 793.7, 6, "100% O 1s", "DFT's"]], "BEB_cross_section_Å²": {"12 eV": 0.558, "15 eV": 2.06, "20 eV": 5.83, "30 eV": 11.5, "50 eV": 17.1, "70 eV": 18.9, "100 eV": 19.0, "200 eV": 15.9, "500 eV": 9.76, "1000 eV": 6.02}, "its_peak": {"eV": 87, "Å²": 19.2}, "BEB_rate_coefficient_for_Maxwellian_electrons_m³_per_s": {"kT = 2 eV": 3.3e-16, "kT = 3 eV": 3e-15, "kT = 5 eV": 2.1e-14, "kT = 10 eV": 1.2e-13}, "agreement": "Its first level, at 10.71 eV, is 1% above ωB97M-V's vertical ionisation energy. Its peak is 15% above that on Hartree–Fock's levels, and its rate at kT = 3 eV is 32% above theirs."}, "in_ωB97M-V": {"dipole_moment_D": 3.91, "mean_polarisability_Å³": 16.5}, "atoms_in_ωB97X-D3(BJ)_Å": "La 0.000 0.000 0.000; O -1.530 0.889 -4.333; C -1.191 0.671 -3.234; N -0.846 0.448 -2.102; O 3.582 2.669 1.398; C 2.663 2.017 1.080; N 1.715 1.349 0.756; O 0.114 -4.481 1.353; C 0.054 -3.355 1.036; N -0.012 -2.197 0.713", "run_times": ["ωB97X-D3(BJ) relaxations of a neutral species, with its vibrations, and its single points in four functionals and with spin–orbit coupling, and its ions at that structure, its Hartree–Fock orbitals and its dipole in small fields, in PySCF (10 atoms): 1,347 s on 8 vCPUs (AMD EPYC).", "ωB97X-D3(BJ) single points of a neutral and its cation, with the neutral's Hartree–Fock orbitals and G0W0 levels, in PySCF (10 atoms): 173 s on 8 vCPUs (AMD EPYC)."]}